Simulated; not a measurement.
{"formula": "YAl3", "space_group": "P6_3/mmc", "property": "relaxed structure and ground state", "method": {"name": "HSEsol", "program": "dft", "in_general": "The crystal is relaxed with density functional theory in a plane-wave PAW code, using HSEsol, a hybrid of PBEsol with a quarter of exact exchange at short range, with spin. DFT starts from a learned potential's guess (PET-MAD or PET-OMat) where that lies near the starting structure, and from the starting structure too where the guess goes far. A few collinear magnetic orders are tried wherever a moment survives, and the relaxation keeps the starting symmetry unless such an order lowers it. All this is at 0 K, for perfectly ordered crystals, without zero-point energy, spin–orbit coupling, a Hubbard U or long-range dispersion forces. Here r²SCAN relaxes each crystal first and searches its magnetic orders. HSEsol then relaxes it again on a coarser k-mesh, and its energy is corrected to the usual mesh by the change that r²SCAN shows between the two. In HSE06, where we tested it, that leaves an error of about 2 meV per atom in an insulator, and up to 20 in a metal. Where both functionals give a crystal no moments and a gap of over 0.15 eV, and r²SCAN shows that the coarser mesh displaces its structure, that is corrected in the same way.", "caveats": ["HSEsol keeps HSE06's screening length, which HSE06's authors chose partly by its agreement with 13 solids' measured band gaps."]}, "notes": ["HSEsol began from r²SCAN's result, and ran on a coarser k-mesh. Its energy is corrected to the usual mesh by the change that r²SCAN shows between the two, which in a metal leaves it uncertain by 5 to 20 meV per atom."], "structure": {"cell": {"a": 6.201, "c": 4.62}, "sites": [["Y", "2c", "1/3", "2/3", 0.25], ["Al", "6h", 0.8536, 0.7072, 0.25]], "relaxed_in": "HSEsol", "starting_structure": "a calculated one from the Materials Project", "before_relaxation": {"space_group": "P6_3/mmc", "cell": {"a": 6.266, "c": 4.595}, "sites": [["Y", "2c", "1/3", "2/3", 0.25], ["Al", "6h", 0.8548, 0.7096, 0.25]]}}, "values": {"volume_Å3_per_atom": 19.23, "density_g_per_cm3": 3.67, "formation_energy_eV_per_atom": -0.501, "band_gap_eV": 0.0, "magnetic_order": "none"}, "notes_on_the_results": {"notes": ["Relaxed YAl₃: space group P6_3/mmc, 8 atoms in the primitive cell, 19.23 Å³ per atom, 3.67 g/cm³", "Neighbours: Y has 12 Al (6 at 3.06 and 6 at 3.11 Å) [anticuboctahedron]. Al has 6 Al (2 at 2.72 and 4 at 2.79 Å) and 4 Y (2 at 3.06 and 2 at 3.11 Å).", "Formation energy: −0.501 eV per atom, from hcp Y (space group P6_3/mmc, ferromagnetic in the lowest state that our search found in HSEsol, unlike the real metal) and fcc Al (space group Fm-3m).", "Magnetism: no moments.", "r²SCAN had relaxed the crystal to 19.63 Å³ per atom.", "Band gap (HSEsol): none, so it is a metal."]}, "run_times": {"this_calculation": ["r²SCAN single point, 6 runs (8 atoms): from 3 s (96 k-points) to 5 s (704 k-points) on 4 vCPUs, summing to 26 s.", "r²SCAN relaxation, 2 runs (8 atoms): 7 s (288 k-points, 4 steps) and 8 s (704 k-points, 5 steps) on 4 vCPUs.", "HSEsol relaxation (8 atoms, 96 k-points, 5 steps): 49 s on 16 vCPUs (AMD EPYC).", "Together these used 16 vCPU-minutes."]}}